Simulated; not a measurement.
{"formula": "Zr2VZnN", "space_group": "P4/mmm", "property": "orbital make-up of the electronic states", "method": {"name": "r²SCAN, with Löwdin's projections of the states", "program": "our DFT code", "known_error": "In our tests on 61 crystals, our DFT code and VASP agreed within 0.05 eV on a centre and 1 point on a share nine times in ten, but another choice of orbitals often changes a share by 10 to 60% of itself, and typically moves a centre by 0.1 eV, or by 0.3 for an early metal's d and 0.7 for a metal's p."}, "notes": ["Our DFT code projects the states on free atoms' orbitals, made orthogonal by Löwdin's method, and our own script averages over energy, so counts and shares are approximate.", "A shell's centre is the mean energy of the middle 80% of its filled states, over all its element's atoms, and its marks are the means around their 10% and 90% points. Its count includes its share of the bonds, so a formally empty shell has one too.", "What a shell has below the lowest energy that is counted, as in the 2s bands of N, O and F, is left out, so its count can be short.", "In our tests against measurement (in arXiv:1505.05245 and arXiv:2007.11150), r²SCAN put the d states of Zn and Cd 1.6 to 3.2 eV too high.", "Energies are from the Fermi level, and states are counted down to −12 eV, or −17 for Zn 3d. A shell may have gaps between its marks, so its centre is a mean and needn't be a level. Weight in a distant band can pull a mark far out, and the centre too.", "Densities of states are of both spins, and are converged to about 5%, except beside narrow peaks and in dips. Those at the Fermi level are averaged over about 0.1 eV, so beside a steep edge they take in its tail.", "The rest of the states lies in shells that aren't named, such as most elements' outer s, or in no orbital, as between the atoms. Most metals' empty p shells aren't projected on, so their neighbours' counts and shares take in part of that weight."], "caution": "The crystal's structure or ground state is in some doubt; see the notes after the results.", "structure": {"cell": {"a": 4.486, "c": 3.902}, "sites": [["Zr", "2e", 0, 0.5, 0.5], ["V", "1a", 0, 0, 0], ["Zn", "1c", 0.5, 0.5, 0], ["N", "1b", 0, 0, 0.5]], "relaxed_in": "r²SCAN", "starting_structure": "a calculated one from the Alexandria database"}, "values": {"filled_shells": {"Zr 4d": {"electrons_per_atom": 3.1, "centre_eV": -2.21, "lower_mark_eV": -5.7, "upper_mark_eV": -0.5}, "V 3d": {"electrons_per_atom": 3.7, "centre_eV": -1.77, "lower_mark_eV": -5.4, "upper_mark_eV": -0.4}, "Zn 3d": {"electrons_per_atom": 9.9, "centre_eV": -7.1, "lower_mark_eV": -7.2, "upper_mark_eV": -7.0}, "N 2p": {"electrons_per_atom": 4.1, "centre_eV": -5.35, "lower_mark_eV": -6.6, "upper_mark_eV": -3.9}}, "states_at_the_fermi_level_per_eV_per_atom": 0.16, "mean_states_per_eV_per_atom_in_ranges_from_the_fermi_level": {"−1.5 to 0 eV": 0.7, "−0.3 to 0 eV": 0.44, "0 to 0.3 eV": 0.17, "0 to 1.5 eV": 0.6}, "shares_at_the_fermi_level_percent": {"Zr 4d": 62, "V 3d": 24, "N 2p": 1, "Zn 3d": 1, "the rest": 12}, "states_at_the_fermi_level_per_eV_per_atom_of_its_element": {"Zr 4d": 0.24, "V 3d": 0.19, "Zn 3d": 0.007, "N 2p": 0.01}}, "ground_state": {"method": "r²SCAN", "program": "our DFT code", "energy_above_hull_meV_per_atom": 45, "magnetic_order": "antiferromagnetic"}, "notes_on_the_results": {"notes": ["Within 1.5 eV of the Fermi level the density of states, per eV and atom and averaged over about 0.1 eV, is highest (1.14) at −1.25 eV. It stays above half of that from −2.28 to −0.83 eV, which reaches beyond those 1.5 eV. Within 1.5 eV of the Fermi level it is lowest (0.12) at +0.05 eV.", "The remaining notes are on the crystal's structure and ground state.", "Only some starts reach its moments, and DFT often gives such a metal moments that the real one lacks, so this one's may not be real.", "The ground state's bands, in r²SCAN, touch or overlap only slightly, and that functional can close a real gap."]}, "run_times": {"this_property": ["Our DFT code, r²SCAN single point with density of states (10 atoms, 320 k-points, 2,025-point k-mesh for the density of states, spin-polarised): 14 s on 16 vCPUs (AMD EPYC)."]}}